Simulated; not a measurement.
{"formula": "ZnCo4O8", "space_group": "C2/m", "property": "orbital make-up of the electronic states", "method": {"name": "r²SCAN+U (U = 2.3 eV on Co), with Löwdin's projections of the states", "program": "our DFT code", "known_error": "In our tests on eleven compounds of Cr to Ni, VASP's U, which acts on other orbitals than our DFT code's, gave the d states 1 to 9 points more of the valence edge, in one made the lowest empty state another band's, and moved the d states' centre up by up to 0.4 eV and the anion's p down by up to 0.6 in the five where those were compared, while another choice of orbitals often changes a share by 10 to 60% of itself."}, "notes": ["Our DFT code projects the states on free atoms' orbitals, made orthogonal by Löwdin's method, and our own script averages over energy, so counts and shares are approximate.", "A shell's centre is the mean energy of the middle 80% of its filled states, over all its element's atoms, and its marks are the means around their 10% and 90% points. Its count includes its share of the bonds, so a formally empty shell has one too.", "What a shell has below the lowest energy that is counted, as in the 2s bands of N, O and F, is left out, so its count can be short.", "In our tests against measurement (in arXiv:1505.05245 and arXiv:2007.11150), r²SCAN put the d states of Zn and Cd 1.6 to 3.2 eV too high.", "Energies are from the valence-band top, and states are counted down to −12 eV, or −17 for Zn 3d. A shell may have gaps between its marks, so its centre is a mean and needn't be a level. Weight in a distant band can pull a mark far out, and the centre too.", "The U lowers the filled states of the shell that it acts on and raises the empty ones, so these figures depend on its size.", "The shares of the highest filled and the lowest empty state are means over any states that are degenerate with them. Those within 0.3 eV can differ, since a flatter band nearby can outweigh that state.", "The rest of the states lies in shells that aren't named, such as most elements' outer s, or in no orbital, as between the atoms. Most metals' empty p shells aren't projected on, so their neighbours' counts and shares take in part of that weight.", "The remaining notes are on the crystal's structure and ground state.", "In our tests on oxides, the gap in r²SCAN with a U missed measured ones by 0.5 eV on average, and was about as often too wide as too narrow.", "r²SCAN+U can choose the wrong magnetic order, or give one to a crystal that really has none.", "With a U, an order of the d orbitals can distort a crystal far more than it really does."], "caution": "The crystal's structure or ground state is in some doubt; see the notes after the results.", "structure": {"cell": {"a": 9.703, "b": 5.598, "c": 5.787, "beta": 122.82}, "sites": [["Zn", "2a", 0, 0, 0], ["Co", "2c", 0, 0, 0.5], ["Co", "2d", 0, 0.5, 0.5], ["Co", "4f", 0.25, 0.25, 0.5], ["O", "4i", 0.2317, 0, 0.6914], ["O", "4i", 0.2634, 0, 0.2953], ["O", "8j", 0.0216, 0.2446, 0.2958]], "relaxed_in": "r²SCAN+U (U = 2.3 eV on Co)", "starting_structure": "a calculated one from the Alexandria database"}, "values": {"filled_shells": {"Zn 3d": {"electrons_per_atom": 9.9, "centre_eV": -4.95, "lower_mark_eV": -6.0, "upper_mark_eV": -3.1}, "Co 3d": {"electrons_per_atom": 7.0, "centre_eV": -2.93, "lower_mark_eV": -6.0, "upper_mark_eV": -0.7}, "O 2p": {"electrons_per_atom": 4.9, "centre_eV": -3.37, "lower_mark_eV": -6.1, "upper_mark_eV": -0.8}}, "shares_within_0.3_eV_of_the_valence_band_top_percent": {"Co 3d": 55, "O 2p": 43, "the rest": 1}, "shares_within_0.3_eV_of_the_conduction_band_bottom_percent": {"Co 3d": 81, "O 2p": 17, "the rest": 2}, "shares_of_the_highest_filled_state_percent": {"Co 3d": 52, "O 2p": 47, "the rest": 1}, "shares_of_the_lowest_empty_state_percent": {"Co 3d": 88, "O 2p": 10, "the rest": 2}}, "ground_state": {"method": "r²SCAN+U", "program": "our DFT code", "energy_above_hull_meV_per_atom": 152, "magnetic_order": "antiferromagnetic"}, "notes_on_the_results": {"notes": ["The remaining notes are on the crystal's structure and ground state.", "The crystal's relaxation began in space group R-3m with 13 atoms in the primitive cell, and didn't keep that symmetry.", "Learned potentials relaxed some other structures of this formula and put them higher, and DFT didn't calculate them, so one may still be lower.", "The electrons with a U may settle in several states, and this is the lowest that a search found in this cell."]}, "run_times": {"this_property": ["Our DFT code, r²SCAN+U single point with density of states (13 atoms, 7×7×7 k-mesh, 2,016-point k-mesh for the density of states, spin-polarised): 11 min on 16 vCPUs (Intel Xeon)."]}}